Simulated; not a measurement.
{"formula": "AcP5", "space_group": "P2_1/m", "property": "electric field gradients and quadrupole couplings", "method": {"name": "r²SCAN", "program": "dft", "known_error": "In our tests on 74 crystals, 83 quadrupole couplings of various elements lay typically 10% from the measured ones, and within 25% four times in five, though small ones can be far off."}, "notes": ["The gradients are for atoms at rest. Vzz is the tensor's principal value of largest size. A site's number counts its element's sites in the structure's order.", "We haven't compared a gradient at Ac with measurement, so the known error doesn't cover it.", "The values leave out spin–orbit coupling."], "caution": "The crystal's structure or ground state is in some doubt; see the notes after the results.", "structure": {"cell": {"a": 5.226, "b": 9.822, "c": 5.657, "beta": 103.29}, "sites": [["Ac", "2e", 0.0259, 0.25, 0.3645], ["P", "2e", 0.3129, 0.25, 0.9253], ["P", "4f", 0.3074, 0.5367, 0.3942], ["P", "4f", 0.3868, 0.5878, 0.0475]], "relaxed_in": "r²SCAN", "starting_structure": "a calculated one from the Alexandria database"}, "values": {"sites": {"Ac": {"Vzz_1e21_V_per_m2": 18.1, "asymmetry": 0.15, "Vzz_axis": "at 64° to its shortest bond (to P)"}, "P1": {"Vzz_1e21_V_per_m2": -11.7, "asymmetry": 0.52}, "P2": {"Vzz_1e21_V_per_m2": -10.9, "asymmetry": 0.78}, "P3": {"Vzz_1e21_V_per_m2": -8.88, "asymmetry": 0.15}}}, "ground_state": {"method": "r²SCAN", "program": "dft", "energy_above_hull_meV_per_atom": 0, "magnetic_order": "none"}, "notes_on_the_results": {"notes": ["The remaining notes are on the crystal's structure and ground state.", "In r²SCAN, a gap as narrow as this crystal's is often half the real one, or less."]}, "run_times": {"this_property": ["r²SCAN single point with electric field gradients (12 atoms, 144 k-points): 27 s on 4 vCPUs (Intel Xeon)."]}}